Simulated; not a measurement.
{"formula": "Bi2Mo3O12", "space_group": "P2_1/c", "property": "the electronic and static permittivities, Born charges and optical vibrations at Γ", "method": {"name": "the dielectric response, starting from the crystal as relaxed in revPBE+D3", "program": "our DFT code", "run_in": "revPBE+D3", "as_run": ["Our DFT code calculated the response to a field and the vibrations at Γ by perturbation theory in revPBE+D3, for the relaxed crystal. The k-mesh may be coarse for the vibrations. It wasn't refined further, since a small error in their forces would change the static permittivity by under 4%."], "by_quantity": ["birefringence: revPBE+D3, of the electrons alone, at long wavelengths; in size", "refractive index: revPBE+D3, of the electrons alone, at long wavelengths"], "in_general": "Perturbation theory gives the electronic permittivity and, except in most magnets, the Born charges. Where it can't take the ground state's functional, another stands in. Harmonic vibrations give the ions' part. Against measurements, r²SCAN's electronic permittivity was typically 5% off (HSE06's 2%), at worst 31% high or 66% low, and the top frequency 3%. Across 120 crystals, r²SCAN's static permittivity was typically 4% off below 20, and 21% above. Our DFT code gives the electrons' response and force constants. A repeat uses VASP. Our own scripts take slopes where runs give only forces or Berry phases, impose symmetry and sum rules, find the modes, and apply Gonze and Lee's formulas."}, "notes": ["Our DFT code calculated the response to a field and the vibrations at Γ by perturbation theory in revPBE+D3, for the relaxed crystal. The k-mesh may be coarse for the vibrations. It wasn't refined further, since a small error in their forces would change the static permittivity by under 4%."], "caution": "Some of these results are doubtful; see the notes after them.", "values": {"electronic_permittivity": 5.27, "static_permittivity": 28.3, "refractive_index": 2.296, "birefringence": 0.129, "lowest_optical_vibration_at_Γ_in_cm⁻¹": 42, "highest_vibration_at_Γ_without_the_longitudinal_shift_in_cm⁻¹": 957, "highest_vibration_at_Γ_with_the_longitudinal_shift_in_cm⁻¹": 957}, "structure": {"cell": {"a": 7.527, "b": 11.766, "c": 11.808, "beta": 109.62}, "sites": [["Bi", "4e", 0.0974, 0.1339, 0.4279], ["Bi", "4e", 0.2586, 0.6244, 0.7416], ["Mo", "4e", 0.0702, 0.6315, 0.4118], ["Mo", "4e", 0.2443, 0.1102, 0.7652], ["Mo", "4e", 0.4139, 0.6302, 0.085], ["O", "4e", 0.0701, 0.1948, 0.8063], ["O", "4e", 0.0523, 0.053, 0.2261], ["O", "4e", 0.1073, 0.219, 0.0672], ["O", "4e", 0.1738, 0.556, 0.5512], ["O", "4e", 0.1246, 0.0436, 0.6203], ["O", "4e", 0.2276, 0.7064, 0.1247], ["O", "4e", 0.2383, 0.7243, 0.3895], ["O", "4e", 0.2936, 0.543, 0.9592], ["O", "4e", 0.3272, 0.008, 0.8731], ["O", "4e", 0.4061, 0.1986, 0.4566], ["O", "4e", 0.4739, 0.0401, 0.295], ["O", "4e", 0.442, 0.1898, 0.7561]], "relaxed_in": "revPBE+D3", "starting_structure": "a calculated one from the Materials Project"}, "notes_on_the_results": {"notes": ["Electronic permittivity ε∞, with the ions held: 4.96 along b, and from 5.30 to 5.55 in the plane of a and c, with a mean of 5.27. Well below the gap and above the vibrations, the mean gives a refractive index of 2.296, and the birefringence is 0.129.", "Born charges in e, as means over directions, with their range over an element's sites: Bi +5.72 to +5.75, Mo +4.75 to +5.12, O −2.80 to −1.22.", "Static permittivity, with the ions free and the cell held: 27.5 along b, and from 25.1 to 32.4 in the plane of a and c, with a mean of 28.3. Of the 23.0 that the ions add to the mean, 3.98 comes from the vibration at 86 cm⁻¹ (kinetic energy 40% Mo, 30% O and 30% Bi) and 2.13 from that at 76 cm⁻¹ (49% Mo, 29% O and 22% Bi). The lowest vibration that adds 0.1 or more is at 49 cm⁻¹ (76% Bi, 13% O and 11% Mo), and adds 0.52. The polar vibrations' mean frequency, weighted by what each adds and taken over inverse squares, is 91 cm⁻¹.", "Optical vibrations at Γ, without the longitudinal shift, run from 42 to 957 cm⁻¹, and number 201. The lowest one's kinetic energy is 59% Bi, 21% Mo and 20% O, and the highest one's 87% O and 13% Mo. With the field that a long polar wave brings, the polar vibrations reach 956 cm⁻¹ at most, so the highest frequency is still the 957 of one that isn't polar."], "on_the_method": {"caveats": ["D3's coefficients change steeply with this crystal's size, which may have given it a false cell, energy, modulus or magnetic order."]}}, "run_times": {"this_calculation": ["Our DFT code, revPBE+D3 DFPT Γ-point phonons, permittivity and Born charges with their ground state (68 atoms, 20 k-points, further k-points of its own for the field's response): 9.2 min on 16 vCPUs (AMD EPYC)."]}}